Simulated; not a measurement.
{"formula": "Na2NpCl5", "space_group": "Cmcm", "property": "electric field gradients and quadrupole couplings", "method": {"name": "r²SCAN+U (U = 1 eV on Np)", "program": "dft", "known_error": "In our tests on 74 crystals, none a known magnet or with a U, 83 quadrupole couplings lay typically 10% from the measured ones, but small ones can be far off, and in four salts with nearly degenerate d orbitals Fe's Mössbauer splittings were mostly 1.6 to 3 times too large."}, "notes": ["The gradients are for atoms at rest. Vzz is the tensor's principal value of largest size. A coupling is the size of eQVzz/h, for the isotope's tabulated quadrupole moment Q (Stone, IAEA, INDC(NDS)-0833, 2021). A site's number counts its element's sites in the structure's order.", "Spin–orbit coupling is left out, which can move the gradients at and beside Np. In our tests it moved some heavy elements' by next to nothing, and Bi's in Bi₂Se₃ by over half.", "The gradients are those of the magnetic state, whose order, uneven filling of the orbitals or slight distortion can give a site a gradient or an asymmetry that the structure's symmetry forbids. Where it makes a site's atoms differ, the largest is given. An NQR line leaves out the hyperfine field of that order, which would split it.", "The remaining notes are on the crystal's structure and ground state.", "The ground state's moments on neptunium are the spins alone, without the orbital moments that spin–orbit coupling brings. The real moments on neptunium, and their order, may be quite different, or they may vanish.", "r²SCAN+U can choose the wrong magnetic order, or give one to a crystal that really has none."], "caution": "Some of these results are doubtful; see the notes after them.", "values": {"sites": {"Na": {"Vzz_1e21_V_per_m2": 0.179, "asymmetry": 0.19, "isotope": "23Na", "quadrupole_coupling_size_MHz": 0.449, "highest_NQR_line_MHz": 0.226}, "Np": {"Vzz_1e21_V_per_m2": null}, "Cl1": {"Vzz_1e21_V_per_m2": 5.01, "asymmetry": 0.12, "Vzz_axis": "along a", "isotope": "35Cl", "quadrupole_coupling_size_MHz": 9.9, "highest_NQR_line_MHz": 4.96}, "Cl2": {"Vzz_1e21_V_per_m2": 3.76, "asymmetry": 0.07, "Vzz_axis": "towards a neighbouring Np", "isotope": "35Cl", "quadrupole_coupling_size_MHz": 7.43, "highest_NQR_line_MHz": 3.72}, "Cl3": {"Vzz_1e21_V_per_m2": 2.57, "asymmetry": 0.91, "Vzz_axis": "towards a neighbouring Np", "isotope": "35Cl", "quadrupole_coupling_size_MHz": 5.08, "highest_NQR_line_MHz": 2.87}}}, "structure": {"cell": {"a": 5.409, "b": 13.49, "c": 13.874}, "sites": [["Na", "8f", 0, 0.1459, 0.052], ["Np", "4c", 0, 0.807, 0.25], ["Cl", "4c", 0, 0.2513, 0.25], ["Cl", "8f", 0, 0.0453, 0.6202], ["Cl", "8f", 0, 0.3088, 0.583]], "relaxed_in": "r²SCAN+U (U = 1 eV on Np)", "starting_structure": "a calculated one from the Alexandria database"}, "ground_state": {"method": "r²SCAN+U", "program": "dft", "energy_above_hull_meV_per_atom": 73, "magnetic_order": "ferromagnetic", "kind_of_order_is_decided_in_this_method": false}, "notes_on_the_results": {"notes": ["In 10²¹ V/m², Vzz comes out as −26.7 (asymmetry 0.92) at Np. That isn't given as a value, since the f shell may be partly filled, and this calculation can't be relied on for which of its orbitals are filled.", "By Löwdin's projections, Cl1's p orbital along the axis of Vzz holds 1.74 electrons, and the two across it 1.87 each on average; Cl2's p orbital along the axis of Vzz holds 1.79 electrons, and the two across it 1.89 each on average; Cl3's p orbital along the axis of Vzz holds 1.82 electrons, and the two across it 1.90 each on average. These counts move charge from anions to cations, so they compare only between sites with like neighbours, and to about 0.03 electron. In our tests an imbalance of under 0.2 electron followed the gradient poorly.", "Where the asymmetry is near 1, Vzz's sign and axis say little.", "The remaining notes are on the crystal's structure and ground state.", "The magnetic order is undecided, since the lowest states are too close to rank with confidence.", "The electrons with a U may settle in several states, and this is the lowest that a search found in this cell."]}, "run_times": {"this_property": ["r²SCAN+U single point with electric field gradients (16 atoms, 80 k-points, spin-polarised): 39 s on 16 vCPUs (Intel Xeon).", "r²SCAN+U single point (16 atoms, 80 k-points, spin-polarised): 53 s on 16 vCPUs (Intel Xeon).", "Together these used 25 vCPU-minutes."]}}